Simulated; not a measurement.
{"material": "amorphous Si₈₁La₁₉ oxide", "nominal_atomic_percent": {"La": 6.54, "O": 65.58, "Si": 27.88}, "how_its_cells_were_made": "The learned potential PET-MAD-S 1.6 cooled 6 melts of about 99 atoms (starting temperature 3800 to 4400 K) at 84 to 97 K/ps, with its pressure corrected to DFT's, to 45% of their starting temperature, and then to 300 K in a few ps. VASP, in r²SCAN+rVV10 without spin, then relaxed each glass's atoms and volume at 0 K. Springs kept the hot anions from pairing. So fast a quench leaves more disorder than a real glass has, and the composition may really crystallise or unmix.", "cell": "Number 1 of 6. One cell's values scatter about the glass's.", "atoms_in_the_cell": {"La": 6, "O": 65, "Si": 28}, "structure": {"method": "A learned potential's quench, last relaxed in r²SCAN+rVV10 by our DFT code.", "cubic_cell_side_angstrom": 11.306, "positions_angstrom": {"La": [[5.13, 1.99, 7.35], [4.87, 7.83, 10.13], [7.1, 4.91, 7.18], [4.22, 0.13, 10.59], [2.77, 3.37, 2.2], [2.01, 11.27, 4.11]], "O": [[4.56, 5.82, 4.19], [6.38, 1.09, 5.1], [6.88, 2.51, 0.47], [10.01, 7.62, 0.65], [11.03, 0.9, 10.44], [4.17, 5.86, 6.74], [8.76, 0.62, 6.12], [9.98, 0.79, 2.12], [3.56, 5.43, 1.47], [4.33, 8.98, 6.11], [4.71, 3.99, 8.39], [8.4, 10.37, 1.0], [0.23, 5.54, 0.55], [8.64, 9.98, 9.54], [1.12, 0.01, 8.5], [3.86, 9.52, 8.68], [1.82, 2.07, 6.66], [2.04, 9.9, 2.34], [6.65, 6.3, 9.07], [4.84, 10.58, 4.07], [8.58, 1.62, 10.18], [3.5, 6.31, 9.26], [5.84, 8.16, 4.13], [9.09, 7.64, 4.04], [6.09, 1.22, 2.58], [0.11, 7.2, 2.73], [9.54, 7.53, 9.37], [3.72, 9.16, 0.36], [9.69, 5.13, 4.32], [6.2, 10.21, 10.68], [7.16, 5.92, 4.52], [0.05, 8.42, 5.05], [10.58, 3.48, 10.25], [10.17, 2.55, 4.02], [8.71, 6.33, 6.47], [1.32, 8.01, 0.55], [1.76, 10.64, 11.1], [3.09, 11.15, 6.7], [9.14, 3.36, 6.18], [7.61, 8.17, 11.1], [7.41, 2.36, 7.58], [1.6, 3.3, 0.31], [5.46, 3.81, 5.73], [3.28, 1.37, 8.76], [6.01, 6.45, 2.17], [8.39, 5.71, 11.02], [3.85, 1.64, 4.0], [0.48, 10.86, 5.75], [11.14, 9.55, 9.88], [5.45, 3.82, 2.18], [1.05, 1.75, 2.9], [6.83, 9.99, 5.74], [2.16, 4.49, 7.71], [5.92, 1.49, 9.56], [2.85, 4.09, 5.21], [4.25, 1.9, 0.9], [5.72, 5.32, 11.24], [1.77, 8.9, 6.97], [10.27, 9.61, 2.84], [7.29, 3.85, 9.62], [10.06, 1.89, 8.12], [0.33, 4.03, 5.74], [10.61, 3.31, 1.57], [8.18, 10.94, 3.67], [10.37, 9.21, 7.42]], "Si": [[3.25, 9.54, 7.2], [0.14, 3.92, 0.28], [8.73, 6.32, 4.89], [10.56, 8.23, 3.65], [10.08, 2.01, 9.75], [7.01, 5.3, 10.28], [2.21, 0.86, 7.69], [0.61, 10.94, 10.0], [1.75, 3.69, 6.38], [9.89, 9.07, 8.96], [5.12, 5.28, 1.45], [7.13, 2.31, 10.18], [7.63, 11.3, 5.15], [10.2, 3.79, 5.04], [10.8, 2.08, 2.6], [5.91, 6.61, 3.76], [4.28, 4.86, 5.46], [2.2, 9.35, 0.85], [0.3, 9.39, 6.35], [3.62, 5.16, 8.17], [5.47, 9.41, 5.05], [9.17, 10.73, 2.38], [8.92, 7.22, 10.85], [5.68, 2.35, 1.5], [7.72, 9.81, 10.92], [0.15, 7.05, 1.11], [8.85, 1.98, 7.03], [5.24, 0.87, 3.91]]}}, "density": {"method": "The volume that VASP's r²SCAN+rVV10 gave after the learned potential's quench.", "known_error": "It was 4% from the measured density (root mean square) in 45 oxide glasses and dense films.", "g_per_cm3": 3.06}, "thermal_conductivity": {"method": "Calculated by the harmonic theory of Allen and Feldman, in r²SCAN+rVV10 without spin, by our plane-wave PAW DFT code. That relaxed the cell's atoms again at its volume, to 0.003 eV/Å, and found its force constants by perturbation theory, at 500 eV and Γ. They were interpolated to 4×4×4 wavevectors, with the long-ranged forces of the Born charges. A mode's diffusivity sums its couplings to the others by the heat flux, and we gave that sum's delta function a Gaussian's standard deviation of 1.4 meV, which is four spacings of the lower half of the modes. The modes have Bose–Einstein statistics, and the structure is frozen at every temperature. Anharmonicity, the long free paths of sound waves, any electrons' heat and a film's interfaces are left out.", "known_error": "It usually reads low, and it failed its check on films. For about 55 bulk oxide glasses at room temperature, it gave a median 0.8 of the measured value, and 0.65 to 1.1 for eight in ten. About a quarter of those were measured as diffusivities, which we multiplied by our own heat capacities. For 19 oxide and nitride films the median was 0.8 too, but that range was 0.5 to 1.6, and it predicted the changes between one laboratory's films no better than assuming none. In–Zn and In–Ga–Zn oxides read 0.45 to 0.75, and no oxide of Hf or Zr could be checked. Other temperatures are nearly unchecked, and the cold values can be much lower still, as Si₃N₄'s was at 100 K.", "at_300_k_w_per_m_k": 0.731, "along_x_y_and_z_at_300_k_w_per_m_k": [0.661, 0.794, 0.737], "by_temperature_w_per_m_k": {"100 K": 0.372, "150 K": 0.509, "200 K": 0.606, "250 K": 0.677, "300 K": 0.731, "400 K": 0.806, "500 K": 0.854, "600 K": 0.885}}, "dielectric_response": {"method": "Perturbation theory in r²SCAN+rVV10 by our DFT code, on a shifted 2×2×2 mesh, with the ions' part from the harmonic modes at Γ. One soft mode can dominate that part in a cell.", "known_error": "These weren't themselves checked against measurements. In 356 oxide cells both constants were a median 2% above those of a method in VASP, whose static constant erred by about 25% against measured oxides. That one was 1.6 to 1.8 times too high for five of nine films with much La or Zr, and only 0.4 to 0.6 of the four highest measured constants, those of Nb₂O₅, SrTa₂O₆, LaLuO₃ and a bismuth borate.", "electronic_dielectric_constant": 2.5, "static_dielectric_constant": 5.85, "mean_born_charges_e": {"La": 3.75, "O": -1.75, "Si": 3.25}}, "run_times": ["r²SCAN+rVV10 relaxation, perturbation theory with a field and Allen–Feldman sums in our DFT code (99 atoms): 498 s on 16 vCPUs (AMD EPYC)."]}